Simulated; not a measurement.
{"formula": "BaS3", "space_group": "P2_12_12", "property": "quasiparticle band gap", "method": {"name": "G₀W₀ from r²SCAN, without phonons or spin–orbit coupling, but for the values that name the coupling", "program": "dft", "known_error": "In our tests on 44 semiconductors without heavy atoms, none an oxide, G₀W₀ from r²SCAN missed the measured band gap by 0.15 eV on average, and was more often too wide."}, "notes": ["For the gap with spin–orbit coupling, each band edge is moved as the coupling moves it in r²SCAN.", "Excitons absorb light below this gap: by some tens of meV in a covalent semiconductor, by up to several tenths of an eV in an oxide, and by 1 to 4 eV where molecular ions or separate groups, such as NO₂⁻ or VO₄³⁻, hold them.", "The DFT code gives the quasiparticle levels, and our own scripts extrapolate them in plane waves and k-points and interpolate them onto a denser mesh of k-points.", "Coordinates of k are in the reciprocal axes of the conventional cell.", "The remaining notes are on the crystal's structure and ground state.", "A real form can lie above another if it is made at high pressure or temperature. DFT can also misrank two forms, as r²SCAN puts rutile above anatase, and hcp Co above bcc."], "values": {"band_gap_eV": 2.46, "gap_type": "indirect", "valence_top_at": "zone-boundary point k = (0.5, 0, 0.5)", "conduction_bottom_at": "zone-boundary point k = (0, 0, 0.5)", "least_direct_gap_eV": 2.54, "least_direct_gap_at": "zone-boundary point k = (0, 0, 0.5)", "numerical_error_eV": 0.05, "quasiparticle_weight_at_valence_top": 0.75, "quasiparticle_weight_at_conduction_bottom": 0.78, "gap_between_the_same_states_in_r²SCAN_eV": 1.27, "gap_between_the_same_states_with_bare_exchange_eV": 7.8, "band_gap_with_spin_orbit_eV": 2.45, "least_direct_gap_with_spin_orbit_eV": 2.54}, "measured": ["Measured on BaS3 (P-421m): band gap 2.51 eV (nanostructure, diffuse reflectance).", "Measured on BaS3 (P-421m): band gap 2.6 eV (film, 295 K, optical transmission).", "Measured on BaS3 (P-421m): optical gap 2.6 eV (give or take 0.1, at room temperature, from a Tauc plot of transmittance, on a polycrystalline film)."], "structure": {"cell": {"a": 8.424, "b": 9.987, "c": 5.043}, "sites": [["Ba", "2a", 0, 0, 0.0142], ["Ba", "2b", 0, 0.5, 0.9727], ["S", "4c", 0.1861, 0.2092, 0.5925], ["S", "4c", 0.2447, 0.0076, 0.5308], ["S", "4c", 0.2499, 0.2491, 0.9857]], "relaxed_in": "r²SCAN+rVV10", "starting_structure": "a calculated one from the Materials Project"}, "ground_state": {"method": "r²SCAN+rVV10", "program": "dft", "energy_above_hull_meV_per_atom": 59, "band_gap_eV": 1.24, "magnetic_order": "none"}, "notes_on_the_results": {"notes": ["G₀W₀ starts from r²SCAN without rVV10, whose gap on this structure is 1.27 eV.", "On 32 k-points, with the screening and the empty bands cut off at 100 eV, G₀W₀'s gap is an unconverged 2.37 eV. Extrapolating the mesh, from 16 and 32 points, changes that by 0.00 eV. Extrapolating the basis, by runs with harder PAW files and cutoffs of up to 260 eV on a coarser mesh, and by a remainder that is fitted to higher cutoffs in small cells, changes it by +0.09 eV. The numerical error is about ±0.05 eV, mostly from the basis.", "Spin–orbit coupling changes r²SCAN's gap by under 0.02 eV.", "The remaining notes are on the crystal's structure and ground state.", "The crystal lies 59 meV per atom above another structure of this formula, one from the Materials Project in space group P-42_1m."]}, "run_times": {"this_property": ["G₀W₀@r²SCAN quasiparticle energies with their ground state, 3 runs (16 atoms): from 63 s (16 k-points, 1,020 bands, 100 eV screening cutoff) to 89 s (2 k-points, 4,095 bands, 260 eV screening cutoff) on 16 vCPUs (AMD EPYC), summing to 3.9 min.", "G₀W₀@r²SCAN quasiparticle energies with their ground state, 3 runs (16 atoms, 2 k-points): from 20 s (1,020 bands, 100 eV screening cutoff) to 1.9 min (2,098 bands, 165 eV screening cutoff) on 4 vCPUs (AMD EPYC), summing to 2.8 min.", "r²SCAN+rVV10 single point with band energies, 2 runs (16 atoms, 24 k-points): 12 s (bands at 2 k-points) and 17 s (bands at 7 k-points) on 4 vCPUs (AMD EPYC).", "r²SCAN single point, 2 runs (16 atoms): 26 s (24 k-points) and 27 s (96 k-points) on 4 vCPUs (Intel Xeon).", "r²SCAN single point with band energies (16 atoms, 24 k-points, bands at 54 k-points): 11 s on 16 vCPUs (AMD EPYC).", "r²SCAN single point with band energies, 2 runs (16 atoms, 24 k-points): 19 s (bands at 22 k-points) and 20 s (bands at 21 k-points) on 4 vCPUs (AMD EPYC).", "r²SCAN+SOC single point with band energies (16 atoms, 24 k-points, with a search for the band edges over many further k-points): 29 s on 16 vCPUs (AMD EPYC).", "r²SCAN single point with band energies (16 atoms, 24 k-points, bands at 2 k-points): 13 s on 4 vCPUs (AMD EPYC).", "Together these used 93 vCPU-minutes."]}}